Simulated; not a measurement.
{"formula": "Cd4As2Br3", "space_group": "Pa-3", "property": "relaxed structure and ground state", "method": {"name": "vdW-DF-cx", "program": "VASP 6.6.1", "in_general": "The crystal is relaxed with density functional theory in VASP, a plane-wave PAW code, using vdW-DF-cx, a nonlocal van der Waals functional, with spin. DFT starts from a learned potential's guess (PET-MAD or PET-OMat) where that lies near the starting structure, and from the starting structure too where the guess goes far. A few collinear magnetic orders are tried wherever a moment survives, and the relaxation keeps the starting symmetry unless such an order lowers it. All this is at 0 K, for perfectly ordered crystals, without zero-point energy, spin–orbit coupling or a Hubbard U. VASP gives the energies, forces and stresses, and our own optimiser moves the atoms and the cell, with the stress corrected for the finite cutoff."}, "values": {"volume_Å3_per_atom": 27.79, "density_g_per_cm3": 5.57, "formation_energy_eV_per_atom": -0.455, "band_gap_eV": 1.05, "least_direct_gap_eV": 1.05, "magnetic_order": "none"}, "structure": {"cell": {"a": 12.602}, "sites": [["Cd", "8c", 0.218, 0.218, 0.218], ["Cd", "24d", 0.0142, 0.7483, 0.4756], ["As", "8c", 0.1001, 0.1001, 0.1001], ["As", "8c", 0.445, 0.445, 0.445], ["Br", "24d", 0.0672, 0.7403, 0.6906]], "relaxed_in": "vdW-DF-cx", "starting_structure": "a measured one from the Crystallography Open Database", "before_relaxation": {"space_group": "Pa-3", "cell": {"a": 12.625}, "sites": [["Cd", "8c", 0.2197, 0.2197, 0.2197], ["Cd", "24d", 0.0124, 0.7491, 0.4737], ["As", "8c", 0.1024, 0.1024, 0.1024], ["As", "8c", 0.4452, 0.4452, 0.4452], ["Br", "24d", 0.0683, 0.738, 0.6875]]}}, "measured": ["Measured at 150 K: a = 12.625 Å (Kars et al., Acta Crystallographica E, 2014; COD 2239407). The relaxed volume is 0.6% smaller. In the measured cell, the relaxed fractional coordinates put every atom within 0.06 Å of its measured place."], "notes_on_the_results": {"notes": ["Relaxed Cd₄As₂Br₃: space group Pa-3, 72 atoms in the primitive cell, 27.79 Å³ per atom, 5.57 g/cm³", "Neighbours: Cd1 has 1 As at 2.57 Å and 3 Br at 2.78 Å [CdAsBr₃, with angles of 88 and 127°]. Cd2 has 2 As at 2.54 and 2.56 Å and 2 Br at 2.79 and 2.99 Å [CdAs₂Br₂, with angles of 86 to 140°]. As1 has 4 Cd (3 at 2.54 and 1 at 2.57 Å). As2 has 1 As at 2.40 Å and 3 Cd at 2.56 Å. Br has 3 Cd (1 at 2.78, 1 at 2.79 and 1 at 2.99 Å). The shortest Cd–Cd distance is 3.83 Å.", "Formation energy: −0.455 eV per atom, from hcp Cd (space group P6_3/mmc), grey As (space group R-3m) and solid Br₂ (space group Cmce).", "Magnetism: no moments survive from a start with parallel spins.", "Band gap (vdW-DF-cx): 1.05 eV, direct, at Γ."]}, "run_times": {"this_calculation": ["The learned potential PET-MAD, first guess at the structure, which DFT may not use (72 atoms): 17 s on 4 vCPUs (AMD EPYC).", "VASP, vdW-DF-cx single point, 2 runs (72 atoms): 29 min (4 k-points, spin-polarised, light settings) and 43 min (3×3×3 k-mesh) on 32 vCPUs (Intel Xeon).", "The learned potential PET-OMat, finite-difference Hessian to precondition DFT's relaxation (72 atoms): 11 s on 4 vCPUs (AMD EPYC).", "VASP, vdW-DF-cx relaxation (72 atoms, 2×2×2 k-mesh, 4 steps): 2.3 h on 32 vCPUs (Intel Xeon).", "VASP, vdW-DF-cx single point with band energies (72 atoms, 2×2×2 k-mesh, bands at 8 k-points): 42 min on 32 vCPUs (AMD EPYC).", "Together these used 135 vCPU-hours."]}}